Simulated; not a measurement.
{"formula": "Ba2Mg2Ag", "space_group": "C2/c", "property": "relaxed structure and formation energy", "method": {"name": "r²SCAN", "program": "dft", "known_error": "On alloys and other crystals with few anions or none in our tests, it missed measured formation enthalpies by 0.05 eV per atom and volumes by 1.5% on average. Its competing phases and elements may have used any of our builds. Put on one zero, their energies agreed within 0.13 meV per atom in nine of ten, but about one magnetic run in fifty ended in another state."}, "notes": ["A learned potential took the relaxation's first steps, and DFT finished it. No distortion of lower symmetry was looked for, except any that an order of spins or orbitals brings, so the crystal may be unstable against one.", "The hull is built from a list of measured and predicted phases of these elements, in the same method. Most of those were relaxed by a learned potential and then loosely by DFT, which in a few left the potential's cell as it was.", "In our tests the cohesive energies of 22 transition metals missed by 0.4 eV per atom on average, and a compound carries its elements' errors in proportion.", "The states at the Fermi level are averaged over about 0.1 eV.", "The formation energy is relative to bcc Ba, hcp Mg and fcc Ag.", "Our list of phases has no other structure of this formula, so none was compared."], "caution": "Some of these results are doubtful; see the notes after them.", "values": {"formation_energy_eV_per_atom": -0.101, "energy_above_hull_meV_per_atom": 63, "cohesive_energy_eV_per_atom": 2.17, "band_gap_eV": 0.0, "states_at_fermi_level_per_eV_per_atom": 0.87, "unenhanced_sommerfeld_coefficient_mJ_per_K2_per_mol_of_atoms": 2.06, "density_g_per_cm3": 4.05, "volume_Å3_per_atom": 35.39, "magnetic_order": "ferromagnetic", "kind_of_order_is_decided_in_this_method": false, "net_moment_μB_per_formula_unit": 0.69, "dimensions_of_bonding": 3, "is_polar": false, "nearest_neighbours_Å": {"Mg–Ag": 2.83, "Ba–Ag": 3.55}, "neighbours": {"Ba": "3 Ag (1 at 3.55, 1 at 3.83 and 1 at 4.06 Å), 6 Mg (5 at 3.70 to 3.80 and 1 at 4.26 Å) and 6 Ba at 4.15 to 4.38 Å", "Mg": "2 Ag at 2.83 and 2.95 Å, 2 Mg at 2.99 and 3.28 Å and 6 Ba (5 at 3.70 to 3.80 and 1 at 4.26 Å)", "Ag": "4 Mg (2 at 2.83 and 2 at 2.95 Å) and 6 Ba (2 at 3.55, 2 at 3.83 and 2 at 4.06 Å)"}, "lowest_mixture_of_other_formulas": [{"formula": "BaMg2", "space_group": "P6_3/mmc", "share_of_atoms": 0.6, "formation_energy_eV_per_atom": -0.097, "structure_is_from": "the Materials Project"}, {"formula": "BaAg", "space_group": "Pnma", "share_of_atoms": 0.4, "formation_energy_eV_per_atom": -0.267, "structure_is_from": "the Materials Project"}], "energy_above_that_mixture_meV_per_atom": 63}, "structure": {"cell": {"a": 12.447, "b": 7.495, "c": 8.038, "beta": 109.32}, "sites": [["Ba", "8f", 0.1647, 0.0814, 0.1395], ["Mg", "8f", 0.0848, 0.3856, 0.4555], ["Ag", "4e", 0, 0.693, 0.25]], "relaxed_in": "r²SCAN", "before_relaxation": {"source": "a calculated one from the Alexandria database", "space_group": "C2/c", "cell": {"a": 12.537, "b": 7.377, "c": 8.138, "beta": 109.01}, "sites": [["Ba", "8f", 0.1649, 0.0807, 0.1427], ["Mg", "8f", 0.0872, 0.3869, 0.4555], ["Ag", "4e", 0, 0.7018, 0.25]]}}, "notes_on_the_results": {"notes": ["The magnetic order is undecided, since a rougher run with opposed spins, which are slight within the atomic spheres, ended near or below parallel spins and wasn't followed up. DFT often gives a metal weak moments that the real one lacks, so this one's may not be real."]}, "run_times": {"relaxation_and_ground_state": ["The learned potential PET-MAD, first guess at the structure, which DFT may not use (10 atoms): 12 s on 4 vCPUs (AMD EPYC).", "r²SCAN single point, 2 runs (10 atoms): 15 s (100 k-points, light settings) and 26 s (24 k-points, spin-polarised) on 4 vCPUs (AMD EPYC).", "r²SCAN single point, 8 runs (spin-polarised, light settings): from 14 s (10 atoms, 100 k-points) to 71 s (20 atoms, 60 k-points) on 16 vCPUs (AMD EPYC), summing to 4.6 min.", "r²SCAN relaxation, 6 runs (10 atoms): from 21 s (280 k-points, 4 steps) to 87 s (288 k-points, spin-polarised, 4 steps) on 16 vCPUs (AMD EPYC), summing to 4.7 min.", "r²SCAN single point with band energies (10 atoms, 288 k-points, bands at 194 k-points, spin-polarised): 60 s on 16 vCPUs (AMD EPYC).", "Together these used 2.8 vCPU-hours."]}}